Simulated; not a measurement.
{"formula": "Li2SrSiO4", "space_group": "P3_121", "property": "elastic stiffness", "method": {"name": "r²SCAN, from the stresses under strains of about 1% with the atoms relaxed, at 0 K", "program": "dft", "known_error": "In our tests of r²SCAN on semiconductors and insulators without moments, the bulk modulus was typically 6% from the measured one (167 crystals), and the shear modulus 4%, mostly too high (57)."}, "notes": ["The constants are the independent ones, in Voigt's notation, with x along a and y in the plane of a and b.", "The first three moduli are a polycrystal's, as Hill's means of Reuss's and Voigt's bounds, and they give the sound speeds and the Debye temperature. The hydrostatic bulk modulus is a single crystal's, in the limit of zero pressure. The minimum conductivity is Cahill's estimate of what vibrations alone would carry in the same solid fully disordered, at high temperature, and isn't the crystal's.", "An elastically stable crystal can still have unstable vibrations.", "The remaining notes are on the crystal's structure and ground state.", "The gap in r²SCAN is typically 20 to 30% too narrow, by our tests."], "structure": {"cell": {"a": 5.014, "c": 12.435}, "sites": [["Li", "6c", 0.0724, 0.4093, 0.4208], ["Sr", "3a", 0.4178, 0, "1/3"], ["Si", "3b", 0.2778, 0, "5/6"], ["O", "6c", 0.0352, 0.4856, 0.0602], ["O", "6c", 0.0679, 0.7612, 0.4963]], "relaxed_in": "r²SCAN", "starting_structure": "a calculated one from the Materials Project"}, "values": {"bulk_modulus_GPa": 96.2, "shear_modulus_GPa": 61.6, "young_modulus_GPa": 152, "poisson_ratio": 0.24, "elastically_stable": true, "elastic_constants_GPa": {"C11": 170, "C12": 53.5, "C13": 55.0, "C33": 202, "C44": 63.5, "C14": 8.4}, "density_g_per_cm3": 3.56, "hydrostatic_bulk_modulus_GPa": 95.8, "bulk_modulus_bounds_GPa": [95.8, 96.5], "shear_modulus_bounds_GPa": [61.0, 62.2], "universal_anisotropy_index": 0.11, "bulk_over_shear_modulus": 1.56, "young_moduli_along_x_y_z_GPa": [143, 143, 175], "linear_compressibilities_along_x_y_z_per_TPa": [3.77, 3.77, 2.9], "longitudinal_sound_speed_km_per_s": 7.07, "transverse_sound_speed_km_per_s": 4.16, "mean_sound_speed_km_per_s": 4.61, "debye_temperature_K": 612, "minimum_lattice_thermal_conductivity_W_per_m_K": 1.7}, "ground_state": {"method": "r²SCAN", "program": "dft", "energy_above_hull_meV_per_atom": 0, "magnetic_order": "none"}, "run_times": {"this_property": ["r²SCAN relaxation in a fixed cell for the elastic constants, 3 runs (24 atoms, 72 k-points, 5 steps): 4 s each on one H100 GPU, summing to 11 s.", "r²SCAN relaxation in a fixed cell for the elastic constants, 2 runs (24 atoms, 72 k-points): 10 s (2 steps) and 38 s (5 steps) on 4 vCPUs (AMD EPYC 9R45).", "Together these used 3.2 vCPU-minutes and 11 s of an H100."]}}